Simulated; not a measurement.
{"formula": "MgTiPd2Bi2", "space_group": "I-42d", "property": "elastic stiffness", "method": {"name": "r²SCAN, from the stresses under strains of about 1% with the atoms relaxed, at 0 K", "program": "dft", "known_error": "In our tests of r²SCAN on semiconductors and insulators without moments, the bulk modulus was typically 6% from the measured one (167 crystals), and the shear modulus 4%, mostly too high (57). The strained cells have tetrahedra with Blöchl's correction."}, "notes": ["The constants are the independent ones, in Voigt's notation, with x along a and y in the plane of a and b.", "The first three moduli are a polycrystal's, as Hill's means of Reuss's and Voigt's bounds, and they give the sound speeds and the Debye temperature. The hydrostatic bulk modulus is a single crystal's, in the limit of zero pressure. The minimum conductivity is Cahill's estimate of what vibrations alone would carry in the same solid fully disordered, at high temperature, and isn't the crystal's.", "An elastically stable crystal can still have unstable vibrations.", "The values leave out spin–orbit coupling.", "The remaining notes are on the crystal's structure and ground state.", "The ground state's two gaps alone don't show whether spin–orbit coupling has inverted the bands.", "Without spin–orbit coupling, the gap in r²SCAN of a compound of Pb, Bi or Po can be far wider than the real one, as it is in PbTe and Bi₂Te₃."], "values": {"bulk_modulus_GPa": 95.6, "shear_modulus_GPa": 35.0, "young_modulus_GPa": 93.7, "poisson_ratio": 0.34, "elastically_stable": true, "elastic_constants_GPa": {"C11": 132, "C12": 78.6, "C13": 75.9, "C33": 135, "C44": 42.2, "C66": 37.6}, "density_g_per_cm3": 9.0, "hydrostatic_bulk_modulus_GPa": 95.6, "bulk_modulus_bounds_GPa": [95.6, 95.6], "shear_modulus_bounds_GPa": [34.4, 35.6], "universal_anisotropy_index": 0.18, "bulk_over_shear_modulus": 2.73, "young_moduli_along_x_y_z_GPa": [74.9, 74.9, 80.4], "linear_compressibilities_along_x_y_z_per_TPa": [3.5, 3.5, 3.47], "longitudinal_sound_speed_km_per_s": 3.98, "transverse_sound_speed_km_per_s": 1.97, "mean_sound_speed_km_per_s": 2.21, "debye_temperature_K": 237, "minimum_lattice_thermal_conductivity_W_per_m_K": 0.57}, "structure": {"cell": {"a": 6.358, "c": 12.828}, "sites": [["Mg", "4a", 0, 0, 0], ["Ti", "4b", 0, 0, 0.5], ["Pd", "8d", 0.2705, 0.25, 0.125], ["Bi", "8c", 0, 0, 0.2444]], "relaxed_in": "r²SCAN", "starting_structure": "a calculated one from the Open Quantum Materials Database"}, "ground_state": {"method": "r²SCAN", "program": "dft", "energy_above_hull_meV_per_atom": 0, "magnetic_order": "none"}, "run_times": {"this_property": ["r²SCAN relaxation in a fixed cell for the elastic constants, 4 runs (12 atoms, 11×11×11 k-mesh): from 38 s (4 steps) to 2.5 min (5 steps) on 16 vCPUs, summing to 4.5 min."]}}